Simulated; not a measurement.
{"formula": "Ti2I5Br", "space_group": "Amm2", "property": "electric field gradients and quadrupole couplings", "method": {"name": "r²SCAN+U+rVV10 (U = 1.4 eV on Ti)", "program": "dft", "known_error": "In our tests on 74 crystals, none a known magnet or with a U, 83 quadrupole couplings lay typically 10% from the measured ones, but small ones can be far off, and in four salts with nearly degenerate d orbitals Fe's Mössbauer splittings were mostly 1.6 to 3 times too large."}, "notes": ["The gradients are for atoms at rest. Vzz is the tensor's principal value of largest size. A coupling is the size of eQVzz/h, for the isotope's tabulated quadrupole moment Q (Stone, IAEA, INDC(NDS)-0833, 2021). A site's number counts its element's sites in the structure's order.", "Spin–orbit coupling is left out, which can move the gradients at and beside I. In our tests it moved some heavy elements' by next to nothing, and Bi's in Bi₂Se₃ by over half.", "The gradients are those of the magnetic state, whose order, uneven filling of the orbitals or slight distortion can give a site a gradient or an asymmetry that the structure's symmetry forbids. Where it makes a site's atoms differ, the largest is given. An NQR line leaves out the hyperfine field of that order, which would split it.", "The remaining notes are on the crystal's structure and ground state.", "In our tests on five chlorides and bromides, the gap in r²SCAN with a U was up to 1.5 eV too narrow.", "r²SCAN+U+rVV10 can choose the wrong magnetic order, or give one to a crystal that really has none.", "A U can give moments to a compound with one d electron that really has none, as it does the metal SrVO₃, and VO₂, whose ions really pair."], "caution": "Some of these results are doubtful; see the notes after them.", "structure": {"cell": {"a": 6.628, "b": 12.375, "c": 7.025}, "sites": [["Ti", "4c", 0.2586, 0, 0], ["I", "2a", 0, 0, 0.3177], ["I", "4d", 0, 0.1556, 0.833], ["I", "4e", 0.5, 0.1605, 0.1672], ["Br", "2b", 0.5, 0, 0.7091]], "relaxed_in": "r²SCAN+U+rVV10 (U = 1.4 eV on Ti)", "starting_structure": "a calculated one from the Open Quantum Materials Database"}, "values": {"sites": {"Ti": {"Vzz_1e21_V_per_m2": -7.41, "asymmetry": 0.86, "isotope": "49Ti", "quadrupole_coupling_size_MHz": 44.3, "highest_NQR_line_MHz": 8.73}, "I1": {"Vzz_1e21_V_per_m2": -28.7, "asymmetry": 0.29, "isotope": "127I", "quadrupole_coupling_size_MHz": 478, "highest_NQR_line_MHz": 141}, "I2": {"Vzz_1e21_V_per_m2": -26.1, "asymmetry": 0.31, "isotope": "127I", "quadrupole_coupling_size_MHz": 434, "highest_NQR_line_MHz": 128}, "I3": {"Vzz_1e21_V_per_m2": -25.3, "asymmetry": 0.54, "isotope": "127I", "quadrupole_coupling_size_MHz": 421, "highest_NQR_line_MHz": 120}, "Br": {"Vzz_1e21_V_per_m2": -16.8, "asymmetry": 0.29, "Vzz_axis": "along b", "isotope": "79Br", "quadrupole_coupling_size_MHz": 125, "highest_NQR_line_MHz": 63.5}}}, "ground_state": {"method": "r²SCAN+U+rVV10", "program": "dft", "energy_above_hull_meV_per_atom": 26, "magnetic_order": "antiferromagnetic"}, "notes_on_the_results": {"notes": ["By Löwdin's projections, Br's p orbital along the axis of Vzz holds 1.88 electrons, and the two across it 1.75 each on average. These counts move charge from anions to cations, so they compare only between sites with like neighbours, and to about 0.03 electron. In our tests an imbalance of under 0.2 electron followed the gradient poorly.", "Where the asymmetry is near 1, Vzz's sign and axis say little.", "The remaining notes are on the crystal's structure and ground state.", "The electrons with a U may settle in several states, and this is the lowest that a search found in this cell."]}, "run_times": {"this_property": ["r²SCAN+U+rVV10 single point with electric field gradients (16 atoms, 96 k-points, spin-polarised): 2.2 min on 16 vCPUs (Intel Xeon).", "r²SCAN+U+rVV10 single point (16 atoms, 96 k-points, spin-polarised): 2.9 min on 16 vCPUs (Intel Xeon).", "Together these used 81 vCPU-minutes."]}}